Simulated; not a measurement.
{"formula": "SrAu2Al", "space_group": "Pnma", "property": "electric field gradients and quadrupole couplings", "method": {"name": "r²SCAN", "program": "dft", "known_error": "These runs use's own PAW data, which differ from the ground state's."}, "notes": ["The gradients are for atoms at rest. Vzz is the tensor's principal value of largest size. A coupling is the size of eQVzz/h, for the isotope's tabulated quadrupole moment Q (Stone, IAEA, INDC(NDS)-0833, 2021). A site's number counts its element's sites in the structure's order.", "Spin–orbit coupling is left out, which can move the gradients at and beside Au. In our tests it moved some heavy elements' by next to nothing, and Bi's in Bi₂Se₃ by over half."], "caution": "Some of these results are doubtful; see the notes after them.", "values": {"sites": {"Sr": {"Vzz_1e21_V_per_m2": -1.44, "asymmetry": 0.05, "isotope": "87Sr", "quadrupole_coupling_size_MHz": 10.6, "highest_NQR_line_MHz": 1.77}, "Au1": {"Vzz_1e21_V_per_m2": 34.8, "asymmetry": 0.75, "Vzz_axis": "at 82° to its shortest bond (to Al)", "isotope": "197Au", "quadrupole_coupling_size_MHz": 460, "highest_NQR_line_MHz": 251}, "Au2": {"Vzz_1e21_V_per_m2": 34.7, "asymmetry": 0.22, "Vzz_axis": "at 80° to its shortest bond (to Al)", "isotope": "197Au", "quadrupole_coupling_size_MHz": 459, "highest_NQR_line_MHz": 231}, "Al": {"Vzz_1e21_V_per_m2": 1.39, "asymmetry": 0.28, "isotope": "27Al", "quadrupole_coupling_size_MHz": 4.94, "highest_NQR_line_MHz": 1.46}}}, "structure": {"cell": {"a": 7.587, "b": 4.506, "c": 10.782}, "sites": [["Sr", "4c", 0.1497, 0.25, 0.1332], ["Au", "4c", 0.1457, 0.25, 0.8029], ["Au", "4c", 0.2016, 0.25, 0.4306], ["Al", "4c", 0.4696, 0.25, 0.8972]], "relaxed_in": "r²SCAN", "starting_structure": "a guess, made by putting other elements into another crystal's structure, and relaxing or resizing it with learned potentials"}, "ground_state": {"method": "r²SCAN", "program": "dft", "energy_above_hull_meV_per_atom": 0, "magnetic_order": "none"}, "notes_on_the_results": {"notes": ["By Löwdin's projections in the DFT code, Au1's d orbitals hold 9.66 electrons, and dxy + dx²−y² − (dxz + dyz)/2 − dz² is −0.04, with z along the axis of Vzz; Au2's d orbitals hold 9.64 electrons, and dxy + dx²−y² − (dxz + dyz)/2 − dz² is −0.06, with z along the axis of Vzz. These counts move charge from anions to cations, so they compare only between sites with like neighbours, and to about 0.03 electron. A positive imbalance makes Vzz more positive, but uneven p orbitals, which aren't counted, often outweigh it.", "The gradient at Au1 and Au2 is less sure than the known error says. Those of linear gold(I) were 11 to 38% too small, and those of square-planar gold(III) up to 1.9 mm/s off, most of all where the measured one is near zero.", "At Sr and Al, a coarser mesh of k-points may change the gradient by up to a quarter, or by 0.04 × 10²¹ V/m² where it is small.", "The remaining notes are on the crystal's structure and ground state.", "Learned potentials relaxed some other structures of this formula and put them higher, and DFT didn't calculate them, so one may still be lower."]}, "run_times": {"this_property": ["r²SCAN single point with electric field gradients (16 atoms, 480 k-points): 1.8 min on 4 vCPUs (Intel Xeon).", "r²SCAN single point with electric field gradients on a coarser k-mesh as a check (16 atoms, 240 k-points): 60 s on 4 vCPUs (Intel Xeon).", "r²SCAN single point (16 atoms, 240 k-points): 18 s on 16 vCPUs (AMD EPYC).", "Together these used 16 vCPU-minutes."]}}